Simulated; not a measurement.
{"series": "The resistivity of foreign atoms on the Si site of NiSi", "what_changes": "the foreign element", "about": "These values are gathered from the members' own records, and the series may have further members that aren't given here. A pair of members is compared in the methods that have both. The methods disagree on it if two put it in opposite orders, each by more than any stated margin, and it's otherwise too close to tell if one is within that margin. Signs are counted likewise. A percentage is null where the mean size is within the margin. Agreement between methods doesn't show that they're right.", "quantities": [{"quantity": "the added resistivity in the dilute limit, in µΩ·cm per at.%, as a mean over directions", "methods_and_checks": ["The cold residual resistivity of a lone relaxed defect, by plane-wave PAW DFT, with no spin–orbit coupling. This method passed its lab check on elemental metals. The main method differed from the measured residual resistivities of 67 solutes and vacancies, in 12 elemental metals, by 30% on average, where our limit for passing is 35%. The 6 vacancies were off by a factor of 1.6 on average (5 too high), and the 12 solutes in cobalt by a factor of 1.6 on average (11 too low). The worst was a magnetic solute, too low by a factor of 4.9 in r²SCAN, but within a quarter in three other functionals. The main method differed from 6 less certain values, among them Ru's only two, by a factor of 2.3 on average. We found no measurement for Rh, Ir or a compound."], "members": [{"member": "H bound to a vacancy on the Si site", "r²SCAN": 10.4, "PBEsol": 9.63, "RPBE": 10.1, "LAK": 11.1}, {"member": "B", "r²SCAN": 3.07, "PBEsol": 2.89, "RPBE": 2.88, "LAK": 3.2}, {"member": "C", "r²SCAN": 9.77, "PBEsol": 9.49, "RPBE": 9.59, "LAK": 9.81}, {"member": "N bound to a vacancy on the Si site", "note": "In r²SCAN it's only metastable, since the same atoms are 0.21 eV lower as a pair: N at a vacancy of Ni, near Ni on the Si site.", "r²SCAN": 32.5, "PBEsol": 31.3, "RPBE": 31.6, "LAK": 33.3}, {"member": "O bound to a vacancy on the Si site", "r²SCAN": 27.5, "PBEsol": 27.0, "RPBE": 27.9, "LAK": 28.3}, {"member": "F", "r²SCAN": 28.4, "PBEsol": 28.0, "RPBE": 28.5, "LAK": 29.0}, {"member": "Mg", "r²SCAN": 6.28, "PBEsol": 6.0, "RPBE": 6.2, "LAK": 6.39}, {"member": "Al", "r²SCAN": 1.74, "PBEsol": 1.69, "RPBE": 1.75, "LAK": 1.77}, {"member": "P", "r²SCAN": 2.47, "PBEsol": 2.4, "RPBE": 2.56, "LAK": 2.51}, {"member": "S", "r²SCAN": 15.7, "PBEsol": 15.1, "RPBE": 15.8, "LAK": 16.3}, {"member": "Cl", "r²SCAN": 36.4, "PBEsol": 35.6, "RPBE": 36.2, "LAK": 37.1}, {"member": "Ti", "r²SCAN": 19.2, "PBEsol": 19.1, "RPBE": 18.7, "LAK": 18.8}, {"member": "V", "note": "It has a moment only in r²SCAN, PBEsol and RPBE, and r²SCAN tends to overstate metals' moments.", "r²SCAN": 18.0, "PBEsol": 30.0, "RPBE": 26.2}, {"member": "Cr", "r²SCAN": 15.4, "PBEsol": 17.8, "RPBE": 16.3}, {"member": "Mn", "r²SCAN": 8.25, "PBEsol": 9.86, "RPBE": 9.07}, {"member": "Fe", "note": "The functionals differ widely here. A magnetic defect's scattering depends on how near each puts its spin-split levels to the Fermi level, so the first one's value is no surer than the others'.", "r²SCAN": 11.3, "PBEsol": 17.7, "RPBE": 15.7}, {"member": "Co", "note": "In r²SCAN it lies 0.2 eV above two separate defects, Co on the Ni site and Ni on the Si site, so it's probably only metastable against parting into those. The functionals differ widely here. A magnetic defect's scattering depends on how near each puts its spin-split levels to the Fermi level, so the first one's value is no surer than the others'.", "r²SCAN": 7.8, "PBEsol": 18.3, "RPBE": 10.8}, {"member": "Cu", "r²SCAN": 6.19, "PBEsol": 5.85, "RPBE": 6.06, "LAK": 6.51}, {"member": "Zn", "r²SCAN": 3.52, "PBEsol": 3.33, "RPBE": 3.49, "LAK": 3.72}, {"member": "Ga", "r²SCAN": 1.17, "PBEsol": 1.12, "RPBE": 1.18, "LAK": 1.23}, {"member": "Ge", "r²SCAN": 0.307, "PBEsol": 0.31, "RPBE": 0.317, "LAK": 0.278}, {"member": "Zr", "r²SCAN": 22.4, "PBEsol": 22.2, "RPBE": 21.6, "LAK": 22.3}, {"member": "Nb", "r²SCAN": 34.7, "PBEsol": 35.4, "RPBE": 35.0, "LAK": 34.4}, {"member": "Mo", "note": "In r²SCAN it lies 0.2 eV above two separate defects, Mo on the Ni site and Ni on the Si site, so it's probably only metastable against parting into those.", "r²SCAN": 49.2, "PBEsol": 49.0, "RPBE": 49.1, "LAK": 49.6}, {"member": "Ru", "note": "In r²SCAN it lies 1.4 eV above two separate defects, Ru on the Ni site and Ni on the Si site, so it's probably only metastable against parting into those.", "r²SCAN": 26.6, "PBEsol": 27.0, "RPBE": 27.5, "LAK": 26.2}, {"member": "Rh", "note": "In r²SCAN it lies 1.0 eV above two separate defects, Rh on the Ni site and Ni on the Si site, so it's probably only metastable against parting into those.", "r²SCAN": 23.9, "PBEsol": 23.1, "RPBE": 23.3, "LAK": 24.5}, {"member": "Pd", "r²SCAN": 12.4, "PBEsol": 11.9, "RPBE": 12.1, "LAK": 12.9}, {"member": "Ag", "r²SCAN": 8.62, "PBEsol": 8.18, "RPBE": 8.4, "LAK": 9.08}, {"member": "In", "r²SCAN": 3.4, "PBEsol": 3.28, "RPBE": 3.36, "LAK": 3.6}, {"member": "Sn", "r²SCAN": 1.77, "PBEsol": 1.72, "RPBE": 1.72, "LAK": 1.85}, {"member": "Sb", "r²SCAN": 2.4, "PBEsol": 2.36, "RPBE": 2.38, "LAK": 2.43}, {"member": "Hf", "r²SCAN": 18.5, "PBEsol": 18.3, "RPBE": 17.6, "LAK": 18.0}, {"member": "W", "r²SCAN": 45.2, "PBEsol": 45.4, "RPBE": 45.3, "LAK": 44.5}, {"member": "Ir", "note": "In r²SCAN it lies 1.4 eV above two separate defects, Ir on the Ni site and Ni on the Si site, so it's probably only metastable against parting into those.", "r²SCAN": 27.1, "PBEsol": 26.5, "RPBE": 26.8, "LAK": 27.6}, {"member": "Pt", "note": "In r²SCAN it lies 0.2 eV above two separate defects, Pt on the Ni site and Ni on the Si site, so it's probably only metastable against parting into those.", "r²SCAN": 13.1, "PBEsol": 12.6, "RPBE": 12.7, "LAK": 13.7}], "agreement": {"margin": 0.1, "PBEsol against r²SCAN": {"on_each_member's_sign": {"agree": 35, "disagree": 0}, "on_each_pair's_order": {"agree": 563, "disagree": 25, "too_close_to_tell": 7}, "mean_difference": 0.707, "mean_absolute_difference_as_percent_of_the_mean_size": 7.9, "mean_absolute_difference_in_changes_between_members_as_percent_of_their_mean_size": 14.5}, "RPBE against r²SCAN": {"on_each_member's_sign": {"agree": 35, "disagree": 0}, "on_each_pair's_order": {"agree": 578, "disagree": 13, "too_close_to_tell": 4}, "mean_difference": 0.374, "mean_absolute_difference_as_percent_of_the_mean_size": 4.6, "mean_absolute_difference_in_changes_between_members_as_percent_of_their_mean_size": 8.6}, "LAK against r²SCAN": {"on_each_member's_sign": {"agree": 30, "disagree": 0}, "on_each_pair's_order": {"agree": 432, "disagree": 0, "too_close_to_tell": 3}, "mean_difference": 0.202, "mean_absolute_difference_as_percent_of_the_mean_size": 2.2, "mean_absolute_difference_in_changes_between_members_as_percent_of_their_mean_size": 2.9}}}]}